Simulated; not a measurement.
{"formula": "Ba3MnRu2O9", "space_group": "P-3m1", "property": "altermagnetism and spin splitting", "method": {"name": "r²SCAN+U (U = 1.7 eV on Mn)", "program": "dft", "known_error": "Its classing of a given order agreed with a second analysis for all 137 antiferromagnets in our tests, so it is as sure as the calculated order and structure."}, "notes": ["In the calculated order, spins are opposed in all of the Mn–Ru pairs at 4.04 Å and in all of the Ru–Ru pairs at 4.06 Å. The real crystal's pattern can be another.", "The remaining notes are on the crystal's structure and ground state.", "r²SCAN+U can choose the wrong magnetic order, or give one to a crystal that really has none."], "caution": "The crystal's structure or ground state is in some doubt; see the notes after the results.", "structure": {"cell": {"a": 5.725, "c": 7.025}, "sites": [["Ba", "1a", 0, 0, 0], ["Ba", "2d", "1/3", "2/3", 0.3335], ["Mn", "1b", 0, 0, 0.5], ["Ru", "2d", "1/3", "2/3", 0.8316], ["O", "3e", 0.5, 0, 0], ["O", "6i", 0.1744, 0.8256, 0.6782]], "relaxed_in": "r²SCAN+U (U = 1.7 eV on Mn)", "starting_structure": "a calculated one from the Alexandria database"}, "values": {"is_altermagnet": false, "largest_spin_moment_within_a_sphere_μB": 4.1}, "ground_state": {"method": "r²SCAN+U", "program": "dft", "energy_above_hull_meV_per_atom": 0, "magnetic_order": "antiferromagnetic"}, "notes_on_the_results": {"notes": ["It isn't an altermagnet, since a translation takes one spin's atoms to the other's, which makes the two spins' bands the same at every k-point. None of the orders that were searched is one.", "The remaining notes are on the crystal's structure and ground state.", "The crystal has moments on Ru, which has no U, and in our tests on such compounds the gap in r²SCAN+U was typically a third of HSE06's.", "The ground state leaves out spin–orbit coupling, which is strong on Ru, and can change or remove the moments, and with them the order and any gap."]}}